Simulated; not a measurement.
{"formula": "Pd7Ge2Bi", "space_group": "I4/mmm", "property": "Bader charges", "method": {"name": "r²SCAN, with Bader's analysis of the density", "program": "our DFT code", "known_error": "In our tests on over 100 crystals, our DFT code's and VASP's mean charges of an element differed by 0.01 e in the median, and by about 0.3 e at most, in perchlorates, where our DFT code's match a calculation with all the electrons."}, "notes": ["Sites are numbered by element in the order of the structure's list, and are given only where an element's atoms differ by 0.05 e or more.", "A Bader charge is not an oxidation state: in a salt it's usually smaller, and in an alloy it also counts how the atoms share the space.", "Our own script averages the atoms' charges, and gives any maximum of the density on a bond between two like atoms of a non-metal or metalloid to those atoms.", "Electrons between the atoms, as in an electride, count as an atom's unless the density has a maximum there.", "The values leave out spin–orbit coupling."], "values": {"mean_charges_e": {"Pd": -0.23, "Ge": 0.51, "Bi": 0.58}, "charges_of_unlike_sites_e": {"Pd1": -0.28, "Pd2": -0.21, "Pd3": -0.23}, "mean_basin_volumes_Å3": {"Pd": 17.4, "Ge": 12.8, "Bi": 19.5}}, "structure": {"cell": {"a": 4.049, "c": 20.405}, "sites": [["Pd", "2a", 0, 0, 0], ["Pd", "4d", 0, 0.5, 0.25], ["Pd", "8g", 0, 0.5, 0.1055], ["Ge", "4e", 0, 0, 0.1758], ["Bi", "2b", 0, 0, 0.5]], "relaxed_in": "r²SCAN", "starting_structure": "a calculated one from the Alexandria database"}, "ground_state": {"method": "r²SCAN", "program": "our DFT code", "energy_above_hull_meV_per_atom": 21, "magnetic_order": "none"}, "run_times": {"this_property": ["Our DFT code, r²SCAN single point with Bader charges (10 atoms, 576 k-points): 18 s on 4 vCPUs (AMD EPYC)."]}}